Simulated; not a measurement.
{"formula": "Y2HfO5", "space_group": "Pnma", "property": "shifts of the vibrations at Γ with pressure", "method": {"name": "harmonic modes at Γ, from force constants by perturbation theory in r²SCAN, in cells with 2% less and more volume, with the shape and atoms relaxed", "program": "The DFT code, with our own scripts for the modes and their slopes", "known_error": "In our tests on 14 insulators without moments, half of 62 measured slopes, all under 10 cm⁻¹ per GPa, were met within 0.4, and nine in ten within 1.1."}, "notes": ["A Grüneisen parameter is −d ln ν/d ln V, and a slope is that times the frequency over the bulk modulus, both at zero pressure and 0 K.", "In our tests, two codes' Grüneisen parameters differed by up to 0.15 for lines above 170 cm⁻¹, and mostly by up to 0.4 for those from 90 to 150, and none under 90 was compared. For a line near 90 cm⁻¹ that pressure softens fast, they were −5.9 and −4.4.", "Polar modes are taken at their transverse frequencies.", "The values leave out spin–orbit coupling.", "The remaining notes are on the crystal's structure and ground state.", "The gap in r²SCAN is typically 20 to 30% too narrow, by our tests."], "caution": "The crystal's structure or ground state is in some doubt; see the notes after the results.", "values": {"highest_mode_slope_cm-1_per_GPa": 4.3, "highest_mode_gruneisen_parameter": 0.92, "least_gruneisen_parameter_of_modes_from_50_cm-1": -0.9, "modes": [{"frequency_cm-1": 60, "symmetry": "Ag", "allowed_in": "Raman", "gruneisen_parameter": 1.6, "slope_cm-1_per_GPa": 0.6, "kinetic_energy_and_motion": "Y 50%, Hf 25%, O 25%"}, {"frequency_cm-1": 65, "symmetry": "Au", "allowed_in": "neither Raman nor infrared", "gruneisen_parameter": 1.3, "slope_cm-1_per_GPa": 0.5, "kinetic_energy_and_motion": "Hf 64%, Y 23%"}, {"frequency_cm-1": 67, "symmetry": "B1u", "allowed_in": "infrared", "gruneisen_parameter": 1.3, "slope_cm-1_per_GPa": 0.5, "kinetic_energy_and_motion": "Hf 54%, Y 32%"}, {"frequency_cm-1": 82, "symmetry": "B1g", "allowed_in": "Raman", "gruneisen_parameter": 1.3, "slope_cm-1_per_GPa": 0.7, "kinetic_energy_and_motion": "Y 79%"}, {"frequency_cm-1": 83, "symmetry": "Ag", "allowed_in": "Raman", "gruneisen_parameter": 2.5, "slope_cm-1_per_GPa": 1.3, "kinetic_energy_and_motion": "Y 83%"}, {"frequency_cm-1": 93, "symmetry": "B1u", "allowed_in": "infrared", "gruneisen_parameter": -0.9, "slope_cm-1_per_GPa": -0.5, "kinetic_energy_and_motion": "Y 49%, Hf 30%, O 21%"}, {"frequency_cm-1": 95, "symmetry": "B3g", "allowed_in": "Raman", "gruneisen_parameter": 1.3, "slope_cm-1_per_GPa": 0.8, "kinetic_energy_and_motion": "Y 95%"}, {"frequency_cm-1": 96, "symmetry": "Au", "allowed_in": "neither Raman nor infrared", "gruneisen_parameter": 0.8, "slope_cm-1_per_GPa": 0.5, "kinetic_energy_and_motion": "Y 87%"}, {"frequency_cm-1": 96, "symmetry": "B2g", "allowed_in": "Raman", "gruneisen_parameter": 1.7, "slope_cm-1_per_GPa": 1.0, "kinetic_energy_and_motion": "Hf 46%, Y 35%, O 19%"}, {"frequency_cm-1": 101, "symmetry": "B3u", "allowed_in": "infrared", "gruneisen_parameter": 1.2, "slope_cm-1_per_GPa": 0.8, "kinetic_energy_and_motion": "Hf 67%, O 20%"}, {"frequency_cm-1": 103, "symmetry": "B2g", "allowed_in": "Raman", "gruneisen_parameter": 0.8, "slope_cm-1_per_GPa": 0.5, "kinetic_energy_and_motion": "Y 51%, Hf 41%"}, {"frequency_cm-1": 110, "symmetry": "B2u", "allowed_in": "infrared", "gruneisen_parameter": 1.6, "slope_cm-1_per_GPa": 1.1, "kinetic_energy_and_motion": "Y 53%, Hf 43%"}, {"frequency_cm-1": 111, "symmetry": "B3u", "allowed_in": "infrared", "gruneisen_parameter": -0.1, "slope_cm-1_per_GPa": -0.1, "kinetic_energy_and_motion": "Y 64%, O 29%"}, {"frequency_cm-1": 115, "symmetry": "B3u", "allowed_in": "infrared", "gruneisen_parameter": 3.1, "slope_cm-1_per_GPa": 2.3, "kinetic_energy_and_motion": "Y 66%, O 18%, Hf 16%"}, {"frequency_cm-1": 118, "symmetry": "Ag", "allowed_in": "Raman", "gruneisen_parameter": 1.5, "slope_cm-1_per_GPa": 1.1, "kinetic_energy_and_motion": "Hf 41%, Y 33%, O 26%"}, {"frequency_cm-1": 128, "symmetry": "B1u", "allowed_in": "infrared", "gruneisen_parameter": 1.3, "slope_cm-1_per_GPa": 1.0, "kinetic_energy_and_motion": "Y 51%, O 38%"}, {"frequency_cm-1": 128, "symmetry": "Au", "allowed_in": "neither Raman nor infrared", "gruneisen_parameter": 1.6, "slope_cm-1_per_GPa": 1.3, "kinetic_energy_and_motion": "Y 75%, Hf 19%"}, {"frequency_cm-1": 134, "symmetry": "B2u", "allowed_in": "infrared", "gruneisen_parameter": 1.9, "slope_cm-1_per_GPa": 1.6, "kinetic_energy_and_motion": "Y 89%"}, {"frequency_cm-1": 135, "symmetry": "Ag", "allowed_in": "Raman", "gruneisen_parameter": 1.8, "slope_cm-1_per_GPa": 1.5, "kinetic_energy_and_motion": "Hf 41%, Y 37%, O 22%"}, {"frequency_cm-1": 136, "symmetry": "B3g", "allowed_in": "Raman", "gruneisen_parameter": 0.4, "slope_cm-1_per_GPa": 0.3, "kinetic_energy_and_motion": "Hf 93%"}, {"frequency_cm-1": 136, "symmetry": "B1g", "allowed_in": "Raman", "gruneisen_parameter": 0.6, "slope_cm-1_per_GPa": 0.5, "kinetic_energy_and_motion": "Hf 81%"}, {"frequency_cm-1": 139, "symmetry": "B2g", "allowed_in": "Raman", "gruneisen_parameter": 1.2, "slope_cm-1_per_GPa": 1.0, "kinetic_energy_and_motion": "Hf 46%, Y 35%, O 18%"}, {"frequency_cm-1": 141, "symmetry": "B3u", "allowed_in": "infrared", "gruneisen_parameter": 0.5, "slope_cm-1_per_GPa": 0.4, "kinetic_energy_and_motion": "Y 74%, O 18%"}, {"frequency_cm-1": 145, "symmetry": "B3g", "allowed_in": "Raman", "gruneisen_parameter": 2.0, "slope_cm-1_per_GPa": 1.8, "kinetic_energy_and_motion": "Y 92%"}, {"frequency_cm-1": 149, "symmetry": "B1g", "allowed_in": "Raman", "gruneisen_parameter": 2.4, "slope_cm-1_per_GPa": 2.3, "kinetic_energy_and_motion": "Y 90%"}, {"frequency_cm-1": 153, "symmetry": "B3u", "allowed_in": "infrared", "gruneisen_parameter": 1.3, "slope_cm-1_per_GPa": 1.3, "kinetic_energy_and_motion": "Y 59%, O 27%"}, {"frequency_cm-1": 162, "symmetry": "B2g", "allowed_in": "Raman", "gruneisen_parameter": 3.8, "slope_cm-1_per_GPa": 3.9, "kinetic_energy_and_motion": "O 51%, Y 47%"}, {"frequency_cm-1": 169, "symmetry": "B2g", "allowed_in": "Raman", "gruneisen_parameter": 1.4, "slope_cm-1_per_GPa": 1.5, "kinetic_energy_and_motion": "Y 58%, O 22%, Hf 20%"}, {"frequency_cm-1": 171, "symmetry": "Ag", "allowed_in": "Raman", "gruneisen_parameter": 0.8, "slope_cm-1_per_GPa": 0.9, "kinetic_energy_and_motion": "Y 48%, Hf 28%, O 24%"}, {"frequency_cm-1": 183, "symmetry": "Ag", "allowed_in": "Raman", "gruneisen_parameter": 3.16, "slope_cm-1_per_GPa": 3.6, "kinetic_energy_and_motion": "Y 45%, O 30%, Hf 25%"}, {"frequency_cm-1": 198, "symmetry": "B1u", "allowed_in": "infrared", "gruneisen_parameter": 1.75, "slope_cm-1_per_GPa": 2.2, "kinetic_energy_and_motion": "Y 81%, O 16%"}, {"frequency_cm-1": 218, "symmetry": "B3u", "allowed_in": "infrared", "gruneisen_parameter": 1.68, "slope_cm-1_per_GPa": 2.3, "kinetic_energy_and_motion": "O 56%, Y 25%, Hf 19%"}, {"frequency_cm-1": 222, "symmetry": "B1u", "allowed_in": "infrared", "gruneisen_parameter": 1.89, "slope_cm-1_per_GPa": 2.6, "kinetic_energy_and_motion": "O 68%, Hf 16%, Y 16%"}, {"frequency_cm-1": 234, "symmetry": "B2g", "allowed_in": "Raman", "gruneisen_parameter": 1.75, "slope_cm-1_per_GPa": 2.6, "kinetic_energy_and_motion": "Y 58%, O 29%"}, {"frequency_cm-1": 236, "symmetry": "B1u", "allowed_in": "infrared", "gruneisen_parameter": 1.18, "slope_cm-1_per_GPa": 1.8, "kinetic_energy_and_motion": "O 50%, Y 49%"}, {"frequency_cm-1": 246, "symmetry": "B1g", "allowed_in": "Raman", "gruneisen_parameter": 2.55, "slope_cm-1_per_GPa": 3.9, "kinetic_energy_and_motion": "O 83%"}, {"frequency_cm-1": 247, "symmetry": "B2u", "allowed_in": "infrared", "gruneisen_parameter": 2.44, "slope_cm-1_per_GPa": 3.8, "kinetic_energy_and_motion": "O 90%"}, {"frequency_cm-1": 255, "symmetry": "B2g", "allowed_in": "Raman", "gruneisen_parameter": 1.44, "slope_cm-1_per_GPa": 2.3, "kinetic_energy_and_motion": "O 73%, Y 18%"}, {"frequency_cm-1": 259, "symmetry": "Ag", "allowed_in": "Raman", "gruneisen_parameter": 1.49, "slope_cm-1_per_GPa": 2.4, "kinetic_energy_and_motion": "O 57%, Y 39%"}, {"frequency_cm-1": 265, "symmetry": "Au", "allowed_in": "neither Raman nor infrared", "gruneisen_parameter": 2.64, "slope_cm-1_per_GPa": 4.4, "kinetic_energy_and_motion": "O 97%"}, {"frequency_cm-1": 266, "symmetry": "B1u", "allowed_in": "infrared", "gruneisen_parameter": 1.63, "slope_cm-1_per_GPa": 2.7, "kinetic_energy_and_motion": "O 63%, Hf 26%"}, {"frequency_cm-1": 268, "symmetry": "B3g", "allowed_in": "Raman", "gruneisen_parameter": 2.48, "slope_cm-1_per_GPa": 4.2, "kinetic_energy_and_motion": "O 93%"}, {"frequency_cm-1": 274, "symmetry": "Ag", "allowed_in": "Raman", "gruneisen_parameter": 1.62, "slope_cm-1_per_GPa": 2.8, "kinetic_energy_and_motion": "O 56%, Y 30%"}, {"frequency_cm-1": 297, "symmetry": "B3u", "allowed_in": "infrared", "gruneisen_parameter": 1.48, "slope_cm-1_per_GPa": 2.8, "kinetic_energy_and_motion": "O 54%, Y 33%"}, {"frequency_cm-1": 299, "symmetry": "B2g", "allowed_in": "Raman", "gruneisen_parameter": 1.71, "slope_cm-1_per_GPa": 3.2, "kinetic_energy_and_motion": "O 45%, Y 43%"}, {"frequency_cm-1": 303, "symmetry": "B2g", "allowed_in": "Raman", "gruneisen_parameter": 1.04, "slope_cm-1_per_GPa": 2.0, "kinetic_energy_and_motion": "O 75%, Y 23%"}, {"frequency_cm-1": 304, "symmetry": "Au", "allowed_in": "neither Raman nor infrared", "gruneisen_parameter": 1.73, "slope_cm-1_per_GPa": 3.3, "kinetic_energy_and_motion": "O 92%"}, {"frequency_cm-1": 309, "symmetry": "Ag", "allowed_in": "Raman", "gruneisen_parameter": 1.57, "slope_cm-1_per_GPa": 3.0, "kinetic_energy_and_motion": "O 75%, Y 23%"}, {"frequency_cm-1": 309, "symmetry": "B3g", "allowed_in": "Raman", "gruneisen_parameter": 1.41, "slope_cm-1_per_GPa": 2.7, "kinetic_energy_and_motion": "O 96%"}, {"frequency_cm-1": 312, "symmetry": "B2u", "allowed_in": "infrared", "gruneisen_parameter": 2.25, "slope_cm-1_per_GPa": 4.4, "kinetic_energy_and_motion": "O 94%"}, {"frequency_cm-1": 320, "symmetry": "B1u", "allowed_in": "infrared", "gruneisen_parameter": 1.47, "slope_cm-1_per_GPa": 3.0, "kinetic_energy_and_motion": "Y 49%, O 46%"}, {"frequency_cm-1": 322, "symmetry": "B3u", "allowed_in": "infrared", "gruneisen_parameter": 1.24, "slope_cm-1_per_GPa": 2.5, "kinetic_energy_and_motion": "O 95%"}, {"frequency_cm-1": 330, "symmetry": "B1g", "allowed_in": "Raman", "gruneisen_parameter": 1.35, "slope_cm-1_per_GPa": 2.8, "kinetic_energy_and_motion": "O 99%"}, {"frequency_cm-1": 349, "symmetry": "Au", "allowed_in": "neither Raman nor infrared", "gruneisen_parameter": 2.04, "slope_cm-1_per_GPa": 4.5, "kinetic_energy_and_motion": "O 97%"}, {"frequency_cm-1": 351, "symmetry": "B2u", "allowed_in": "infrared", "gruneisen_parameter": 1.34, "slope_cm-1_per_GPa": 3.0, "kinetic_energy_and_motion": "O 98%"}, {"frequency_cm-1": 355, "symmetry": "B1g", "allowed_in": "Raman", "gruneisen_parameter": 1.32, "slope_cm-1_per_GPa": 2.9, "kinetic_energy_and_motion": "O 99%"}, {"frequency_cm-1": 361, "symmetry": "B1u", "allowed_in": "infrared", "gruneisen_parameter": 1.11, "slope_cm-1_per_GPa": 2.5, "kinetic_energy_and_motion": "O 93%"}, {"frequency_cm-1": 363, "symmetry": "B3u", "allowed_in": "infrared", "gruneisen_parameter": 1.53, "slope_cm-1_per_GPa": 3.5, "kinetic_energy_and_motion": "O 95%"}, {"frequency_cm-1": 367, "symmetry": "B3g", "allowed_in": "Raman", "gruneisen_parameter": 1.3, "slope_cm-1_per_GPa": 3.0, "kinetic_energy_and_motion": "O 99%"}, {"frequency_cm-1": 369, "symmetry": "B2u", "allowed_in": "infrared", "gruneisen_parameter": 1.97, "slope_cm-1_per_GPa": 4.6, "kinetic_energy_and_motion": "O 97%"}, {"frequency_cm-1": 374, "symmetry": "Au", "allowed_in": "neither Raman nor infrared", "gruneisen_parameter": 1.63, "slope_cm-1_per_GPa": 3.8, "kinetic_energy_and_motion": "O 98%"}, {"frequency_cm-1": 385, "symmetry": "B1u", "allowed_in": "infrared", "gruneisen_parameter": 1.8, "slope_cm-1_per_GPa": 4.3, "kinetic_energy_and_motion": "O 92%; stretches Hf–O"}, {"frequency_cm-1": 402, "symmetry": "Ag", "allowed_in": "Raman", "gruneisen_parameter": 1.22, "slope_cm-1_per_GPa": 3.1, "kinetic_energy_and_motion": "O 96%"}, {"frequency_cm-1": 417, "symmetry": "B3g", "allowed_in": "Raman", "gruneisen_parameter": 2.39, "slope_cm-1_per_GPa": 6.2, "kinetic_energy_and_motion": "O 99%"}, {"frequency_cm-1": 417, "symmetry": "B1g", "allowed_in": "Raman", "gruneisen_parameter": 2.38, "slope_cm-1_per_GPa": 6.2, "kinetic_energy_and_motion": "O 99%"}, {"frequency_cm-1": 424, "symmetry": "B2g", "allowed_in": "Raman", "gruneisen_parameter": 1.09, "slope_cm-1_per_GPa": 2.9, "kinetic_energy_and_motion": "O 97%"}, {"frequency_cm-1": 435, "symmetry": "Ag", "allowed_in": "Raman", "gruneisen_parameter": 1.64, "slope_cm-1_per_GPa": 4.5, "kinetic_energy_and_motion": "O 97%; stretches Hf–O"}, {"frequency_cm-1": 441, "symmetry": "B3u", "allowed_in": "infrared", "gruneisen_parameter": 1.72, "slope_cm-1_per_GPa": 4.8, "kinetic_energy_and_motion": "O 94%"}, {"frequency_cm-1": 446, "symmetry": "B1u", "allowed_in": "infrared", "gruneisen_parameter": 1.66, "slope_cm-1_per_GPa": 4.6, "kinetic_energy_and_motion": "O 95%"}, {"frequency_cm-1": 453, "symmetry": "B2g", "allowed_in": "Raman", "gruneisen_parameter": 1.44, "slope_cm-1_per_GPa": 4.1, "kinetic_energy_and_motion": "O 85%"}, {"frequency_cm-1": 456, "symmetry": "B3u", "allowed_in": "infrared", "gruneisen_parameter": 1.71, "slope_cm-1_per_GPa": 4.9, "kinetic_energy_and_motion": "O 95%; stretches Hf–O"}, {"frequency_cm-1": 473, "symmetry": "Ag", "allowed_in": "Raman", "gruneisen_parameter": 1.57, "slope_cm-1_per_GPa": 4.7, "kinetic_energy_and_motion": "O 98%"}, {"frequency_cm-1": 496, "symmetry": "Ag", "allowed_in": "Raman", "gruneisen_parameter": 1.07, "slope_cm-1_per_GPa": 3.3, "kinetic_energy_and_motion": "O 97%; stretches Hf–O"}, {"frequency_cm-1": 500, "symmetry": "B2g", "allowed_in": "Raman", "gruneisen_parameter": 0.92, "slope_cm-1_per_GPa": 2.9, "kinetic_energy_and_motion": "O 95%; stretches Hf–O"}, {"frequency_cm-1": 508, "symmetry": "B3u", "allowed_in": "infrared", "gruneisen_parameter": 1.14, "slope_cm-1_per_GPa": 3.6, "kinetic_energy_and_motion": "O 97%"}, {"frequency_cm-1": 513, "symmetry": "Ag", "allowed_in": "Raman", "gruneisen_parameter": 1.27, "slope_cm-1_per_GPa": 4.1, "kinetic_energy_and_motion": "O 94%"}, {"frequency_cm-1": 523, "symmetry": "B1u", "allowed_in": "infrared", "gruneisen_parameter": 1.53, "slope_cm-1_per_GPa": 5.0, "kinetic_energy_and_motion": "O 98%"}, {"frequency_cm-1": 525, "symmetry": "B3u", "allowed_in": "infrared", "gruneisen_parameter": 1.37, "slope_cm-1_per_GPa": 4.5, "kinetic_energy_and_motion": "O 97%"}, {"frequency_cm-1": 531, "symmetry": "B2g", "allowed_in": "Raman", "gruneisen_parameter": 1.53, "slope_cm-1_per_GPa": 5.1, "kinetic_energy_and_motion": "O 99%"}, {"frequency_cm-1": 566, "symmetry": "B1u", "allowed_in": "infrared", "gruneisen_parameter": 1.15, "slope_cm-1_per_GPa": 4.1, "kinetic_energy_and_motion": "O 90%"}, {"frequency_cm-1": 582, "symmetry": "Ag", "allowed_in": "Raman", "gruneisen_parameter": 1.47, "slope_cm-1_per_GPa": 5.4, "kinetic_energy_and_motion": "O 97%; stretches Hf–O"}, {"frequency_cm-1": 591, "symmetry": "B2g", "allowed_in": "Raman", "gruneisen_parameter": 1.32, "slope_cm-1_per_GPa": 4.9, "kinetic_energy_and_motion": "O 89%"}, {"frequency_cm-1": 618, "symmetry": "B3u", "allowed_in": "infrared", "gruneisen_parameter": 1.2, "slope_cm-1_per_GPa": 4.7, "kinetic_energy_and_motion": "O 92%; stretches Hf–O"}, {"frequency_cm-1": 637, "symmetry": "B1u", "allowed_in": "infrared", "gruneisen_parameter": 1.19, "slope_cm-1_per_GPa": 4.7, "kinetic_energy_and_motion": "O 98%; stretches Hf–O"}, {"frequency_cm-1": 646, "symmetry": "Au", "allowed_in": "neither Raman nor infrared", "gruneisen_parameter": 1.18, "slope_cm-1_per_GPa": 4.8, "kinetic_energy_and_motion": "O 94%; stretches Hf–O"}, {"frequency_cm-1": 646, "symmetry": "B2u", "allowed_in": "infrared", "gruneisen_parameter": 1.18, "slope_cm-1_per_GPa": 4.8, "kinetic_energy_and_motion": "O 94%; stretches Hf–O"}, {"frequency_cm-1": 647, "symmetry": "B2g", "allowed_in": "Raman", "gruneisen_parameter": 1.19, "slope_cm-1_per_GPa": 4.8, "kinetic_energy_and_motion": "O 99%; stretches Hf–O"}, {"frequency_cm-1": 666, "symmetry": "B1u", "allowed_in": "infrared", "gruneisen_parameter": 1.15, "slope_cm-1_per_GPa": 4.8, "kinetic_energy_and_motion": "O 98%; stretches Hf–O"}, {"frequency_cm-1": 676, "symmetry": "B3u", "allowed_in": "infrared", "gruneisen_parameter": 1.17, "slope_cm-1_per_GPa": 5.0, "kinetic_energy_and_motion": "O 96%; stretches Hf–O"}, {"frequency_cm-1": 689, "symmetry": "Ag", "allowed_in": "Raman", "gruneisen_parameter": 1.15, "slope_cm-1_per_GPa": 5.0, "kinetic_energy_and_motion": "O 97%; stretches Hf–O"}, {"frequency_cm-1": 694, "symmetry": "B2g", "allowed_in": "Raman", "gruneisen_parameter": 1.11, "slope_cm-1_per_GPa": 4.8, "kinetic_energy_and_motion": "O 94%; stretches Hf–O"}, {"frequency_cm-1": 752, "symmetry": "B3g", "allowed_in": "Raman", "gruneisen_parameter": 0.92, "slope_cm-1_per_GPa": 4.3, "kinetic_energy_and_motion": "O 97%; stretches Hf–O"}, {"frequency_cm-1": 752, "symmetry": "B1g", "allowed_in": "Raman", "gruneisen_parameter": 0.92, "slope_cm-1_per_GPa": 4.3, "kinetic_energy_and_motion": "O 97%; stretches Hf–O"}], "bulk_modulus_GPa": 160, "percent_change_of_axes_for_1_percent_of_volume": {"a": 0.39, "b": 0.28, "c": 0.34}}, "structure": {"cell": {"a": 7.484, "b": 3.73, "c": 15.696}, "sites": [["Y", "4c", 0.0967, 0.25, 0.0887], ["Y", "4c", 0.1374, 0.25, 0.7406], ["Hf", "4c", 0.1266, 0.25, 0.4285], ["O", "4c", 0.3033, 0.25, 0.3309], ["O", "4c", 0.3591, 0.25, 0.5041], ["O", "4c", 0.4077, 0.25, 0.1545], ["O", "4c", 0.3986, 0.25, 0.6795], ["O", "4c", 0.4051, 0.25, 0.9688]], "relaxed_in": "r²SCAN", "starting_structure": "a calculated one from the Materials Project"}, "ground_state": {"method": "r²SCAN", "program": "dft", "energy_above_hull_meV_per_atom": 33, "magnetic_order": "none"}, "notes_on_the_results": {"notes": ["A separate calculation of its harmonic spectrum, by frozen waves, found no imaginary mode at its own wavevectors.", "The remaining notes are on the crystal's structure and ground state.", "Learned potentials relaxed some other structures of this formula and put them higher, and DFT didn't calculate them, so one may still be lower."]}, "run_times": {"this_property": ["r²SCAN relaxation in a fixed cell, 8 runs (32 atoms, 100 k-points): from 34 s (4 steps) to 62 s (6 steps) on 16 vCPUs (AMD EPYC), summing to 5.7 min.", "r²SCAN DFPT Γ-point phonons with their ground state, 3 runs (32 atoms, 24 k-points): 1.8 to 3.2 min each on 16 vCPUs, summing to 7.2 min.", "Together these used 3.4 vCPU-hours."]}}